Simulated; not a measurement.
{"formula": "K3TmNb2O8", "space_group": "P-3m1", "property": "refractive index and optical absorption", "method": {"name": "r²SCAN by independent particles, moved to HSE06's gap, without excitons, local fields, phonons or spin–orbit coupling", "program": "our DFT code", "known_error": "We have no test with 4f electrons held in the core, and in our tests on 54 other crystals with direct gaps over 1.2 eV, it missed the refractive index measured below the gap by 3% on average."}, "notes": ["The 4f electrons of Tm are held in the core, so every transition from or to them is missing, and the real crystal can absorb light below these onsets.", "The onsets share the error of HSE06's gap. In our tests on 35 oxides of early transition metals to which it gave over 4 eV, HSE06's gap was always wider than the measured one, mostly an edge of absorption, by 1.0 eV on average.", "The remaining notes are on the crystal's structure and ground state.", "Tm is calculated as trivalent, with its 4f electrons held in the core, so their moment and levels are left out. Its PAW file is pslibrary's, regenerated with an added f projector that was set by agreement with VASP.", "Tm's empty 4f level may really lie below the conduction band, and narrow the gap.", "The gap in r²SCAN is usually too narrow, unless a real 4f level lies inside it."], "values": {"refractive_index_at_long_wavelengths": 1.78, "electronic_permittivity": 3.17, "refractive_index_at_589_nm": 1.81, "refractive_index_at_589_nm_by_polarisation": {"across c": 1.78, "along c": 1.86}, "birefringence_at_long_wavelengths": 0.074, "birefringence_at_589_nm": 0.078, "abbe_number": 40, "onset_of_direct_absorption_at_1_per_μm_eV": 6.07, "onset_above_band_gap_eV": 0.09, "onset_of_direct_absorption_at_10_per_μm_eV": 6.46, "direct_absorption_at_589_nm_per_μm": 0, "efficiency_of_an_ideal_solar_cell_0.5_μm_thick_by_direct_absorption_percent": 0.0}, "structure": {"cell": {"a": 6.051, "c": 7.574}, "sites": [["K", "1a", 0, 0, 0], ["K", "2d", "1/3", "2/3", 0.3356], ["Tm", "1b", 0, 0, 0.5], ["Nb", "2d", "1/3", "2/3", 0.7707], ["O", "2d", "1/3", "2/3", 1.0072], ["O", "6i", 0.1683, 0.8317, 0.6766]], "relaxed_in": "r²SCAN", "starting_structure": "a calculated one from the Alexandria database"}, "ground_state": {"method": "r²SCAN", "program": "our DFT code", "energy_above_hull_meV_per_atom": 25, "magnetic_order_without_4f_moments": "none"}, "notes_on_the_results": {"notes": ["Every transition is moved up by 1.07 eV, which makes the least direct gap 6.06 eV, as in HSE06. The band gap in HSE06 is 5.98 eV, and without phonons nothing is absorbed between the two.", "The transition across r²SCAN's least direct gap, at Γ, is weak: its Kane energy 2|p|²/m is 0.82 eV, as a mean over polarisations (0.12 across c and 2.2 along c). Several states lie at each end, and the Kane energy is summed over those at one end. The first transition at that point whose mean Kane energy is 1 eV or more lies 0.39 eV higher.", "Some polarisation reaches 1 per μm at 6.06 eV, and at 6.18 eV all of them do, a spread of 0.13 eV. By axis, it is first reached at 6.18 eV across c and 6.06 eV along c.", "Up to 13 eV, the mean ε₂, smoothed by 0.1 eV, has peaks of 4.6 at 7.2 eV, 4.8 at 8.3 eV, 4.7 at 8.7 eV and 4.4 at 10.4 eV."]}, "run_times": {"this_property": ["Our DFT code, HSE06 single point with band energies (14 atoms, 18 k-points, bands at 2 k-points): 34 s on 16 vCPUs (Intel Xeon).", "Our DFT code, r²SCAN single point with independent-particle optics (14 atoms, 100 k-points, 120 bands, k·p interpolation between the k-points): 54 s on 4 vCPUs (Intel Xeon).", "Our DFT code, r²SCAN single point with independent-particle optics (14 atoms, 100 k-points, 1 k-point for the optics, 45 empty bands): 31 s on 4 vCPUs (Intel Xeon).", "Together these used 15 vCPU-minutes."]}}